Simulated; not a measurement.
{"formula": "UZr2S6", "space_group": "P-31m", "property": "magnetic ground state among collinear orders", "method": {"name": "r²SCAN+rVV10", "program": "dft", "known_error": "On compounds of Ce, Yb and the actinides in our tests, it told rightly whether a magnet has a net moment or is an antiferromagnet in 29 of 41, and gave moments to 30 of 43 that have no magnetic order. Its competing phases and elements may have used any of our builds. Put on one zero, their energies agreed within 0.13 meV per atom in nine of ten, but about one magnetic run in fifty ended in another state."}, "notes": ["The moments are spins alone, and a site's is that within a sphere whose radius is about 0.4 of its atom's shortest bond.", "The values with spin–orbit coupling rest on a further run, with no atom moved and the spins started along c. All the others leave it out. A small change in an actinide's spin doesn't show that the coupling matters little.", "A partly filled 5f shell has several states in r²SCAN, and a calculation can end in one that is up to 0.1 eV per atom above the lowest, with another gap and another ranking of the magnetic orders.", "The moments on uranium are the spins alone, without the orbital moment, which opposes the spin and is usually as large or larger. The real moments on uranium, and their order, may be quite different, or they may vanish.", "r²SCAN puts the filled 5f levels of uranium too high and the empty ones too low, so the real gap may be much wider than r²SCAN's."], "caution": "Some of these results are doubtful; see the notes after them.", "structure": {"cell": {"a": 6.59, "c": 5.827}, "sites": [["U", "1a", 0, 0, 0], ["Zr", "2c", "1/3", "2/3", 0], ["S", "6k", 0.3461, 0, 0.2425]], "relaxed_in": "r²SCAN+rVV10", "starting_structure": "a calculated one from the Alexandria database"}, "values": {"magnetic_order": "antiferromagnetic", "kind_of_order_is_decided_in_this_method": true, "net_moment_μB_per_formula_unit": 0.0, "site_moments_μB": {"U": [1.79, -1.79], "S": [0.03, -0.03]}, "with_spin_orbit": {"sizes_of_spin_moments_μB": {"U": 1.64}}, "without_it_on_the_same_k_points": {"sizes_of_spin_moments_μB": {"U": 1.79}}, "list_of_orders_from_another_structure_or_filling": [{"order": "spins opposed in half of the U–U pairs at 5.84 Å and 2/3 at 6.57 Å", "energy_meV_per_magnetic_atom": -47}, {"order": "the ground state's order (spins opposed in all of the U–U pairs at 5.84 Å and 2/3 at 6.57 Å)", "energy_meV_per_magnetic_atom": -47}, {"order": "spins opposed in none of the U–U pairs at 5.84 Å and 2/3 at 6.57 Å", "energy_meV_per_magnetic_atom": -47}, {"order": "spins opposed in all of the U–U pairs at 5.84 Å and none at 6.57 Å", "energy_meV_per_magnetic_atom": -0.6}, {"order": "parallel spins", "energy_meV_per_magnetic_atom": 0}]}, "ground_state": {"method": "r²SCAN+rVV10", "program": "dft", "energy_above_hull_meV_per_atom": 50}, "notes_on_the_results": {"notes": ["By their coarse meshes of k-points, the list's energies can be several meV off.", "Spins are opposed in all of the U–U pairs at 5.83 Å and in 2/3 at 6.59 Å. The spins form alternating (101) layers, 4.1 Å apart.", "This is the lowest state found from 12 collinear starts. The list's distances and energies, per U, are from rougher runs with fewer k-points, on the structure to which parallel spins first relaxed. With the two compared states relaxed and with the full k-points, this state lies 2.0 meV per U below parallel spins. The order that is lowest in the list ends 0.4 meV per U above this one. The list leaves out the state without moments, which lies at +817.", "The starting structure's symmetry leaves electrons in a partly filled degenerate level, which this order's lower symmetry splits. Parallel spins weren't found with the same distortion, so the small difference between the two may hold more than a coupling of the spins.", "Spin–orbit coupling, which the search of orders leaves out, splits an f shell's levels by itself, so the real crystal may gain nothing by distorting.", "In its magnetic order, a distortion strains the crystal by up to 0.4% and shifts atoms by up to 0.03 Å, which is averaged out in the structure that is given. Before that averaging, U has 6 S (2 at 2.66 and 4 at 2.69 Å).", "The list is from before parallel spins gained 57 meV per U, so its differences hold much of that gain, and aren't couplings of the spins."]}}